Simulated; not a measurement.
{"title": "H• breaking the last Ge–Si back bond of (*Si)Ge(OH)₃, from the Ge side, on Si(111), with one H on each top Si atom", "sort": "a radical's attack on the last back bond", "process": "chemical etching, by neutral molecules or atoms in a vacuum, with no ions, light or solvent", "equation": "(*Si)Ge(OH)₃ + H(g) → *Si• + GeH(OH)₃(g)", "notation": "A star marks an atom that is bound to the rest of the solid, a dot a dangling bond, and (g) one molecule or atom in the gas.", "surface": "Si(111), with one H on each top Si atom. In place of one H, a further Ge atom with OH, OH and OH was bound to the surface.", "molecules": ["H, hydrogen atom"], "series": [{"series": "A radical breaks one of a surface atom's bonds (the etchant: H; the surface: Si(111), with one H on each top Si atom; the site: 1; the bond: to *Si (a back bond); the atom's bonds to the solid: 1; the atom that the radical attacks: the reacting one; the added atom: Ge)", "what_changes": "the atom's end groups", "here": "(OH)₃"}], "method": {"slab": "The slab was cut from the bulk crystal, with 3 bilayers and an H-capped back. The lowest bilayer and its H are held. For this record DFT relaxed all but the 27 held atoms of the slab's 78 (GeSi₅₄H₂₀O₃), in a periodic cell of 11.53 by 11.53 Å at 120° (1.15 nm²) that is 27.5 Å high. The cell's sides and the held atoms' places were set beforehand, with our DFT code, another plane-wave PAW code.", "dft": "Plane-wave PAW DFT in VASP 6.6.1, with a cutoff of 500 eV, a 2×2 mesh of k-points shifted from Γ by 0.5 and 0.5 of a step, Gaussian smearing of 0.01 eV and a dipole correction. Each gas is one molecule in a box, at the same cutoff. The PAW datasets are VASP's Ge_d, H_GW, O_GW_new and Si, whose projectors are applied in real space on slabs. Structures were converged on r²SCAN+rVV10's own forces, to 0.03 eV/Å unless a doubt says otherwise, by our optimiser, in which a learned potential only chooses the next point. Each energy is then a single point from a fresh start, with its total moment held at a whole number. Where a closed shell on a slab had orbitals that polarise easily, or a narrow gap, a start with opposed moments was tried too, and a triplet if that won, if the gap was narrow or, in r²SCAN+rVV10, if one atom had filled and empty levels close together. A molecule with a small gap was tried at other total moments. Other methods began from r²SCAN+rVV10's moments, and on a slab kept an open shell's total. The lowest state is given, and that search can miss a lower one. The values in HSE06-D3(BJ), rev-vdW-DF2 and RPBE are such single points on r²SCAN+rVV10's structures, and not those methods' own minima or saddles. RPBE has no dispersion term, so can put a state that dispersion binds, as it does a large adsorbed molecule, far too high. Short launches in RPBE start each run, seed its spins, and print the charges of r²SCAN+rVV10's orbitals, which they then hold still. Their energies and forces, of which VASP can warn, aren't used. HSE06's exact exchange is on VASP's coarser grid (PRECFOCK = Fast), which by an estimate puts about 1% of such cases off by 0.02 to 0.05 eV, or over 10% of a small value.", "search": "Paths were searched with the potential PET-MAD (PET-MAD-S 1.6, learned from r²SCAN without spin), with D3(BJ) added. From 1 choice of reacting atoms it relaxed 80 poses with the bonds half made, tried to climb from 4 of them to saddles, and drove the bonds from 26 other starts, and found 0 paths. The lowest paths, if any, were then tried in DFT. A lower path, or another reaction altogether, may exist. Any barrier between the gas and the path's start wasn't searched for in DFT. Beside those counts, a second search from 22 new starts, with another learned potential, offered DFT no further path. Paths that begin after some other reaction were refused. The lowest product was also sought by a second search, from new starts. The searches for paths gave DFT none of this step. In a further try DFT led the etchant to the bond along 5 open lines, which PET-MAD had helped to choose. On a line, one of the etchant's atoms was held near points 0.2 Å apart while the rest relaxed roughly, and was then let go. Saddles were sought freely from the humps of any line that ended as asked. Of 5 starts, 3 gave the step's new bonds with no other change, and 1 took the etchant to another atom or bond. The path that is given came from that try.", "clusters": "A value “on a cluster” is the slab's in HSE06-D3(BJ), plus the named method's less HSE06-D3(BJ)'s on H13GeO3Si4, which is cut from each structure around the reacting atoms, with H on its 9 cut bonds. A gas is its own cluster. Those runs are PySCF's, all-electron and scalar-relativistic (X2C), with density fitting and no counterpoise correction. The functionals are in x2c-TZVPPall with added diffuse functions, and the VV10 and rVV10 terms are evaluated on densities that were converged without them. CCSD(T) is on restricted Hartree–Fock orbitals in x2c-TZVPPall, with a frozen core, and without the empty natural orbitals that MP2 and HSE06 hardly fill. MP2 adds those orbitals and the step to x2c-QZVPPall with diffuse functions, without extrapolating. Whatever the cluster leaves out, such as most of a molecule's binding by dispersion, stays the hybrid's. As a test of the cut, the change from r²SCAN+rVV10 to HSE06-D3(BJ) in the reaction energy differs by 0.01 eV between cluster and slab, or 1% of that value. In six steps of deposition, ωB97M-V's values on a cluster lay a mean 0.07 eV (6%) from its values on the whole slab in our DFT code, mostly binding more, and 0.19 eV (25%) for one adsorption.", "zero_point_terms": "They are harmonic, from the vibrations of 12 atoms at and around the reacting bonds, with all the others held. DFT's are from central differences of 0.03 Å, which soften the turning of an X–H, so that a free H₂'s or HF's reads up to about 200i cm⁻¹. "}, "known_errors": ["For five abstractions of H from silanes and germane by H or Br atoms in the gas, whose measured activation energies are 0.03 to 0.22 eV, r²SCAN+rVV10 and HSE06-D3(BJ) gave no barrier, and CCSD(T) on r²SCAN+rVV10's paths was 67% too low, so all missed our mark. The highest step of one atom's removal didn't predict the measured activation energies of eight whole etches of Si and SiO₂, and missed our mark. Three of those, all by halogens or their atoms, had a stage for which no path to a stable product was found, and the other five were off by 0.8 eV on average (about 80%). These checks, and any counts of repeated searches, are from calculations in our DFT code, another code. The quickest 26 of 28 steps that were searched afresh in both codes had the same sort of outcome, though in one a search found only a part of the path. Their r²SCAN+rVV10 barriers and other energies differed by a mean 0.018 eV (under 2%), and by at most 0.05 eV but for two reaction energies (0.13 and 0.28 eV), whose searches probably found different products. The other 2 weren't compared.", "In a random 44 steps with a whole barrier, a harder search from another seed moved that by a mean 0.04 eV (3%), and lowered no highest saddle by over 0.05 eV, but in two it found only a barrier 0.3 or 0.5 eV (5 or 48%) higher. Of eight with a partial or stray path, it lowered one by 1.05 eV (75% of those barriers' mean). Of 11 with no barrier, it gave a saddle in one. ", "Energies are electronic ones, extrapolated to no smearing, with no zero-point, thermal or entropy terms and no spin–orbit coupling. They hold for this slab and coverage, and the slab's size wasn't varied for this case."], "doubts": ["Semilocal DFT spreads an unpaired electron too widely, which usually lowers a radical's barriers, and can remove them."], "reacting_bonds": {"mechanism_searched": "The radical binds to the reacting Ge atom, and the bond parts. An attack on the bond's other atom is another step.", "site_and_mechanism": "directly", "bonds_to_form": ["Ge72–H79"], "bonds_to_break": ["Ge72–Si46"]}, "outcome": "No barrier was found along this path. DFT followed it to the reacted state. It starts 0.08 eV below the reactants apart, with the gas's nearest atom 2.5 Å from one of the surface's. The etchant was led in along one line, and was let go 1.6 Å from the atom at which it was aimed. From any point to a later one the energy rose by no more than 0.04 eV. The step's largest rise is from the path's end to the products apart. A free etchant may well be drawn to another atom first.", "values": [{"quantity": "barrier from the path's start to its end", "definition": "No saddle was found, in r²SCAN+rVV10. The other methods didn't test that.", "eV": {"r²SCAN+rVV10": 0.0}}, {"quantity": "largest rise", "definition": "Each method's own largest rise from one state to a later one, between the reactants and the products, among the states that it calculated. In r²SCAN+rVV10 it's from the path's end to the products apart.", "eV": {"r²SCAN+rVV10": 0.31, "CCSD(T) on a cluster": 0.33, "HSE06-D3(BJ)": 0.4, "rev-vdW-DF2": 0.31, "RPBE": 0.0, "ωB97M-V on a cluster": 0.35}, "agreement": "The slab's 3 methods with dispersion span 0.09 eV, or 29% of r²SCAN+rVV10's value.", "zero_point_term_to_add_eV": {"r²SCAN+rVV10": 0.01}}, {"quantity": "reaction energy", "definition": "The energy of the products apart less that of the reactants apart. It's negative where the step releases energy. The surface after was relaxed from this path's end, and may not be in its lowest form.", "eV": {"r²SCAN+rVV10": -0.65, "CCSD(T) on a cluster": -0.63, "HSE06-D3(BJ)": -0.52, "rev-vdW-DF2": -0.71, "RPBE": -1.19, "ωB97M-V on a cluster": -0.59}, "agreement": "The slab's 3 methods with dispersion agree on the sign, and span 0.19 eV, or 29% of r²SCAN+rVV10's value. RPBE, without dispersion, has the same sign as r²SCAN+rVV10.", "zero_point_term_to_add_eV": {"r²SCAN+rVV10": 0.19}}, {"quantity": "reaction energy before anything leaves", "definition": "The energy of the path's end less that of the reactants apart.", "eV": {"r²SCAN+rVV10": -0.97, "CCSD(T) on a cluster": -0.96, "HSE06-D3(BJ)": -0.92, "rev-vdW-DF2": -1.02, "RPBE": -1.05, "ωB97M-V on a cluster": -0.94}, "agreement": "The slab's 3 methods with dispersion agree on the sign, and span 0.10 eV, or 10% of r²SCAN+rVV10's value. RPBE, without dispersion, has the same sign as r²SCAN+rVV10.", "zero_point_term_to_add_eV": {"r²SCAN+rVV10": 0.18}}, {"quantity": "desorption energy of what leaves", "definition": "The energy of the products apart less that of the path's end. It includes the surface's relaxation afterwards, and no barrier to it was searched for.", "eV": {"r²SCAN+rVV10": 0.31, "CCSD(T) on a cluster": 0.33, "HSE06-D3(BJ)": 0.4, "rev-vdW-DF2": 0.31, "RPBE": -0.14, "ωB97M-V on a cluster": 0.35}, "agreement": "The slab's 3 methods with dispersion agree on the sign, and span 0.09 eV, or 29% of r²SCAN+rVV10's value. RPBE, without dispersion, has the opposite sign to r²SCAN+rVV10.", "zero_point_term_to_add_eV": {"r²SCAN+rVV10": 0.01}}], "notes": ["A separate search over sites and conformers found no product of this equation alone that lies more than 0.05 eV below this path's."], "states": {"about": "All of these are r²SCAN+rVV10's, unless a key names another method. An atom's number is its place in the cell, and a bonded neighbour is any atom within about 1.3 times the sum of the covalent radii, which at a saddle can be a mere contact. Energies count from the surface before the step, with any arriving gas far away. Stiff vibrations are the harmonic ones above 1300 cm⁻¹, of the atoms around the reacting bonds alone. An atom's moment is that within its Voronoi cell. A slab's gap and edges are those of the whole thin slab at its k-points, surface states and underside included, so they aren't the material's own. Those points omit Γ, so they can overstate even the slab's gap, and serve only to compare states. Where a molecule has no bound empty level, its LUMO is a state of its box. The dipole is the whole cell's, and is positive where its positive end is on top. Bader's charges are left out where their basins were doubtful, and on a slab with covalent bonds between like atoms, where their signs can mislead. Hirshfeld's are on another scale, and are usually several times smaller. ", "in_order": [{"state": "the surface before the step", "is": "a minimum", "lengths_Å": {"Ge72–Si46": 2.37}, "stiff_vibrations_per_cm": [3768, 3784, 3790], "bonded_neighbours_Å": {"Si46": "Si43 2.34, Si45 2.34, Si37 2.34, Ge72 2.37", "Ge72": "O75 1.78, O73 1.78, O77 1.78, Si46 2.37"}, "hirshfeld_charges_e": {"Si46": 0.01, "Ge72": 0.45}, "gap_eV": {"r²SCAN+rVV10": 1.43, "HSE06-D3(BJ)": 1.85}, "band_edges_from_the_vacuum_eV": {"r²SCAN+rVV10": {"highest_filled": -5.17, "lowest_empty": -3.74}, "HSE06-D3(BJ)": {"highest_filled": -5.44, "lowest_empty": -3.59}}, "dipole_e_Å": -0.07}, {"state": "the arriving gas", "is": "an atom of H", "bonded_neighbours_Å": {"H79": "none"}, "hirshfeld_charges_e": {"H79": 0.0}, "moments_muB": {"molecule": 1.0, "H79": 1.0}}, {"state": "the path's start", "is": "no minimum, but the outer end of the line along which the etchant was led", "energy_eV": -0.08, "lengths_Å": {"Ge72–H79": 3.44, "Ge72–Si46": 2.37}}, {"state": "the path's end", "is": "a minimum", "energy_eV": -0.97, "lengths_Å": {"Ge72–H79": 1.52, "Ge72–Si46": 3.65}, "stiff_vibrations_per_cm": [2193, 3752, 3781, 3799], "bonded_neighbours_Å": {"Si46": "Si37 2.32, Si45 2.32, Si43 2.33", "Ge72": "H79 1.52, O75 1.76, O73 1.77, O77 1.77", "H79": "Ge72 1.52"}, "hirshfeld_charges_e": {"Si46": 0.03, "Ge72": 0.53, "H79": -0.04}, "moments_muB": {"cell": 1.0, "Si46": 0.58}, "gap_eV": {"r²SCAN+rVV10": 1.09, "HSE06-D3(BJ)": 1.49}, "dipole_e_Å": -0.06}, {"state": "the surface after the step", "is": "a minimum", "bonded_neighbours_Å": {"Si46": "Si37 2.33, Si45 2.33, Si43 2.33"}, "hirshfeld_charges_e": {"Si46": 0.02}, "moments_muB": {"cell": 1.0, "Si46": 0.67}, "gap_eV": {"r²SCAN+rVV10": 1.1, "HSE06-D3(BJ)": 1.5}, "band_edges_from_the_vacuum_eV": {"r²SCAN+rVV10": {"highest_filled": -5.06, "lowest_empty": -3.96}, "HSE06-D3(BJ)": {"highest_filled": -5.3, "lowest_empty": -3.8}}, "dipole_e_Å": 0.0}, {"state": "the leaving gas", "is": "a molecule of GeH₄O₃", "lengths_Å": {"Ge72–H79": 1.52}, "stiff_vibrations_per_cm": [2201, 3803, 3806, 3812], "bonded_neighbours_Å": {"Ge72": "H79 1.52, O75 1.76, O73 1.77, O77 1.77", "H79": "Ge72 1.52"}, "hirshfeld_charges_e": {"Ge72": 0.56, "H79": -0.04}, "homo_lumo_gap_eV": {"r²SCAN+rVV10": 6.88, "HSE06-D3(BJ)": 7.71}}]}, "structures": {"about": "Positions in Å of the reacting groups and the atoms that hold them, with the vacuum along +z. The minima and saddles are r²SCAN+rVV10's. The slab is periodic in its plane, so two bonded atoms may be printed a cell apart.", "the path's start": "Si37 5.78 5.56 13.77; Si43 1.90 5.56 13.75; Si45 3.85 2.21 13.76; Si46 3.84 4.45 14.46; Ge72 3.80 4.45 16.83; O73 5.32 3.67 17.35; H74 5.49 3.82 18.28; O75 3.77 6.05 17.61; H76 2.91 6.19 18.01; O77 2.39 3.67 17.60; H78 2.21 2.79 17.25; H79 6.37 6.37 18.08", "the path's end": "Si37 5.78 5.55 13.78; Si43 1.91 5.55 13.77; Si45 3.85 2.21 13.76; Si46 3.84 4.44 14.42; Ge72 3.68 5.00 18.02; O73 5.30 4.36 17.68; H74 5.61 3.78 18.39; O75 3.49 5.24 19.76; H76 2.84 4.61 20.10; O77 2.43 3.79 17.65; H78 2.66 3.25 16.88; H79 3.56 6.31 17.27"}, "run_times": ["relaxations with the learned potential PET-MAD and D3(BJ) (78 atoms): 125 s on 8 vCPUs (AMD EPYC).", "search for the step's paths with the learned potential PET-MAD and D3(BJ), 2 runs (79 atoms): 739 to 4,140 s each on 16 vCPUs (AMD EPYC, Intel Xeon).", "starts for a second search with the learned potential PET-MAD and D3(BJ), 2 runs (79 atoms): 238 to 314 s each on 8 vCPUs (AMD EPYC).", "searches for saddles and their ends with a learned potential, and not DFT, 2 runs (79 atoms): 36 to 51 s each on one shared H100.", "search for the lowest product with the learned potential PET-MAD and D3(BJ), 2 runs (79 atoms): 105 to 234 s each on 16 vCPUs (AMD EPYC).", "first guesses at the step's saddles with the learned potential PET-MAD and D3(BJ) (79 atoms): 232 s on 16 vCPUs (AMD EPYC).", "relaxations with a learned potential, and not DFT (71 atoms): 4 s on one shared H100.", "checks of the proposed structures with the learned potential PET-MAD and D3(BJ) (79 atoms): 73 s on 8 vCPUs (AMD EPYC).", "search for open lines to the bond with the learned potential PET-MAD and D3(BJ) (79 atoms): 363 s on 16 vCPUs (AMD EPYC).", "single points of a molecule or a capped cluster in HSE06-D3(BJ), ωB97M-V, r²SCAN+rVV10, in a triple-zeta basis, in PySCF, 5 runs (1 to 21 atoms): 7 to 436 s each on 8 vCPUs (AMD EPYC, Intel Xeon).", "CCSD(T) of a molecule or a capped cluster in a triple-zeta basis, with MP2 in a quadruple-zeta one, in PySCF, 2 runs (13 to 20 atoms): 152 to 922 s each on 16 vCPUs (AMD EPYC).", "CCSD(T) of a molecule or a capped cluster in a triple-zeta basis, with MP2 in a quadruple-zeta one, in PySCF, 2 runs (1 to 8 atoms): 4 to 54 s each on 8 vCPUs (AMD EPYC).", "CCSD(T) of a molecule or a capped cluster in a triple-zeta basis, with MP2 in a quadruple-zeta one, in PySCF (21 atoms): 3,621 s on 32 vCPUs (AMD EPYC)."]}